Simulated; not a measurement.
{"formula": "LaYAs2", "space_group": "R-3m", "property": "plasma frequency and Fermi velocity", "method": {"name": "r²SCAN+rVV10", "program": "The DFT code and BoltzTraP2 26.3.1", "known_error": "In our tests on 28 metals, its plasma frequencies missed the measured ones by 13% in the median and were mostly too high, most of all in the magnets Fe and FeSn, at 1.7 and 2.6 times the measured."}, "notes": ["BoltzTraP2 interpolated the bands from 512 irreducible k-points. The sums over the Fermi surface are at 300 K, without spin–orbit coupling. The plasma frequency is Drude's, unscreened. All electrons are taken to have one mean free path λ, which isn't calculated. Correlations that make electrons heavier are left out."], "caution": "Some of these results are doubtful; see the notes after them.", "values": {"plasma_frequency_eV": 1.05, "rms_fermi_velocity_1e5_m_per_s": 4.27, "resistivity_times_mean_free_path_1e-16_ohm_m2": 198, "lowest_plasma_frequency_eV": 1.05, "highest_plasma_frequency_eV": 1.06, "resistivity_times_mean_free_path_along_best_axis_1e-16_ohm_m2": 197, "resistivity_times_mean_free_path_along_worst_axis_1e-16_ohm_m2": 199}, "structure": {"cell": {"a": 4.238, "c": 20.741}, "sites": [["La", "3a", 0, 0, 0], ["Y", "3b", 0, 0, 0.5], ["As", "6c", 0, 0, 0.2456]], "relaxed_in": "r²SCAN+rVV10", "starting_structure": "a calculated one from the Alexandria database"}, "ground_state": {"method": "r²SCAN+rVV10", "program": "dft", "energy_above_hull_meV_per_atom": 12, "magnetic_order": "none"}, "notes_on_the_results": {"notes": ["The plasma frequency is 1.05 eV in the ab plane and 1.06 along c, with a root mean square of 1.05. On their own k-mesh, these sums have 0.062 states per eV and atom at the Fermi level.", "The resistivity times λ is 199 × 10⁻¹⁶ Ω m² in the ab plane and 197 along c, with a harmonic mean of 198.", "In this method it has few carriers, whose number rests on a slight overlap of the bands, so these figures are only rough."]}, "run_times": {"this_property": ["r²SCAN+rVV10 single point with band energies, 2 runs (4 atoms, 500 k-points): 11 s (bands at 98 k-points) and 14 s (bands at 213 k-points) on 4 vCPUs (AMD EPYC).", "r²SCAN+rVV10 single point with band energies, 3 runs (4 atoms, 500 k-points): from 6 s (bands at 512 k-points) to 8 s (bands at 320 k-points) on 16 vCPUs, summing to 21 s.", "BoltzTraP2, band interpolation and Boltzmann transport, 3 runs (4 atoms, 4 bands): from 3 s (98 irreducible k-points) to 3 s (512 irreducible k-points) on 4 vCPUs (AMD EPYC), summing to 9 s.", "Together these used 7.9 vCPU-minutes."]}}